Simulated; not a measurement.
{"formula": "NaBF4", "space_group": "Cmcm", "property": "relaxed structure and ground state", "method": {"name": "rev-vdW-DF2", "program": "VASP 6.6.1", "in_general": "The crystal is relaxed with density functional theory in VASP, a plane-wave PAW code, using rev-vdW-DF2, a nonlocal van der Waals functional, with spin. DFT starts from a learned potential's guess (PET-MAD or PET-OMat) where that lies near the starting structure, and from the starting structure too where the guess goes far. A few collinear magnetic orders are tried wherever a moment survives, and the relaxation keeps the starting symmetry unless such an order lowers it. All this is at 0 K, for perfectly ordered crystals, without zero-point energy, spin–orbit coupling or a Hubbard U. VASP gives the energies, forces and stresses, and our own optimiser moves the atoms and the cell, with the stress corrected for the finite cutoff."}, "structure": {"cell": {"a": 6.832, "b": 6.17, "c": 6.837}, "sites": [["Na", "4c", 0, 0.1501, 0.25], ["B", "4c", 0, 0.6529, 0.25], ["F", "8f", 0, 0.2122, 0.5827], ["F", "8g", 0.1678, 0.5195, 0.25]], "relaxed_in": "rev-vdW-DF2", "starting_structure": "a measured one from the Crystallography Open Database", "before_relaxation": {"space_group": "Cmcm", "cell": {"a": 6.837, "b": 6.262, "c": 6.792}, "sites": [["Na", "4c", 0, 0.1552, 0.25], ["B", "4c", 0, 0.6608, 0.25], ["F", "8f", 0, 0.208, 0.5846], ["F", "8g", 0.1644, 0.5312, 0.25]]}}, "values": {"volume_Å3_per_atom": 12.01, "density_g_per_cm3": 2.53, "formation_energy_eV_per_atom": -3.032, "band_gap_eV": 7.93, "least_direct_gap_eV": 8.19, "magnetic_order": "none"}, "measured": ["Measured at an unlisted temperature: a = 6.837 Å, b = 6.262 Å and c = 6.792 Å (Brunton, Acta Crystallographica B, 1968; COD 9007507). The relaxed volume is 0.9% smaller. In the measured cell, the relaxed fractional coordinates put every atom within 0.08 Å of its measured place."], "notes_on_the_results": {"notes": ["Relaxed NaBF₄: space group Cmcm, 12 atoms in the primitive cell, 12.01 Å³ per atom, 2.53 g/cm³", "Neighbours: Na has 8 F at 2.31 to 2.55 Å. B has 4 F at 1.41 Å. F1 has 1 B at 1.41 Å and 2 Na at 2.31 and 2.51 Å. F2 has 1 B at 1.41 Å and 2 Na at 2.41 and 2.55 Å. The shortest Na–Na distance is 3.89 Å.", "Formation energy: −3.032 eV per atom, from bcc Na (space group Im-3m), α-rhombohedral B (space group R-3m) and F₂ molecules.", "Magnetism: no moments survive from a start with parallel spins.", "Band gap (rev-vdW-DF2): 7.93 eV, indirect, from the zone-boundary point k = (1, 0, 0) to Γ. The least direct gap is 8.19 eV, at Γ. Here k is in the reciprocal axes of the conventional cell."]}, "run_times": {"this_calculation": ["VASP, rev-vdW-DF2 single point, 2 runs (12 atoms): 29 s (32 k-points, spin-polarised, light settings) and 48 s (144 k-points) on 16 vCPUs (AMD EPYC).", "The learned potential PET-OMat, finite-difference Hessian to precondition DFT's relaxation (12 atoms): 9 s on 4 vCPUs (AMD EPYC).", "VASP, rev-vdW-DF2 relaxation (12 atoms, 32 k-points, 3 steps): 56 s on 16 vCPUs (AMD EPYC).", "VASP, rev-vdW-DF2 single point with band energies (12 atoms, 72 k-points, bands at 116 k-points): 75 s on 16 vCPUs (AMD EPYC).", "Together these used 56 vCPU-minutes."]}}